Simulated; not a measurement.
{"formula": "YNb6Sn6", "space_group": "P6/mmm", "property": "electric field gradients and quadrupole couplings", "method": {"name": "r²SCAN", "program": "dft", "known_error": "In our tests on 74 crystals, 83 quadrupole couplings of various elements lay typically 10% from the measured ones, and within 25% four times in five, though small ones can be far off."}, "notes": ["The gradients are for atoms at rest. Vzz is the tensor's principal value of largest size. A coupling is the size of eQVzz/h, for the isotope's tabulated quadrupole moment Q (Stone, IAEA, INDC(NDS)-0833, 2021). A site's number counts its element's sites in the structure's order.", "Spin–orbit coupling is left out, which can move the gradients at and beside Sn. In our tests it moved some heavy elements' by next to nothing, and Bi's in Bi₂Se₃ by over half."], "caution": "Some of these results are doubtful; see the notes after them.", "structure": {"cell": {"a": 5.779, "c": 9.613}, "sites": [["Y", "1a", 0, 0, 0], ["Nb", "6i", 0.5, 0, 0.2496], ["Sn", "2c", "1/3", "2/3", 0], ["Sn", "2d", "1/3", "2/3", 0.5], ["Sn", "2e", 0, 0, 0.3252]], "relaxed_in": "r²SCAN", "starting_structure": "a measured one from the Crystallography Open Database"}, "values": {"sites": {"Y": {"Vzz_1e21_V_per_m2": -2.98, "asymmetry": 0.0}, "Nb": {"Vzz_1e21_V_per_m2": -11.1, "asymmetry": 0.92, "Vzz_axis": "at right angles to c", "isotope": "93Nb", "quadrupole_coupling_size_MHz": 85.6, "highest_NQR_line_MHz": 13.2}, "Sn1": {"Vzz_1e21_V_per_m2": -19.8, "asymmetry": 0.0}, "Sn2": {"Vzz_1e21_V_per_m2": -25.6, "asymmetry": 0.0}, "Sn3": {"Vzz_1e21_V_per_m2": 18.3, "asymmetry": 0.0}}}, "ground_state": {"method": "r²SCAN", "program": "dft", "energy_above_hull_meV_per_atom": 0, "magnetic_order": "none"}, "notes_on_the_results": {"notes": ["By Löwdin's projections, Nb's d orbitals hold 4.38 electrons, and dxy + dx²−y² − (dxz + dyz)/2 − dz² is −0.19, with z along the axis of Vzz. These counts move charge from anions to cations, so they compare only between sites with like neighbours, and to about 0.03 electron. A positive imbalance makes Vzz more positive, but uneven p orbitals, which aren't counted, often outweigh it.", "At Y, Sn1, Sn2 and Sn3, a coarser mesh of k-points may change the gradient by up to a quarter, or by 0.04 × 10²¹ V/m² where it is small.", "Where the asymmetry is near 1, Vzz's sign and axis say little."]}, "run_times": {"this_property": ["r²SCAN single point with electric field gradients (13 atoms, 847 k-points): 6 s on 16 vCPUs (AMD EPYC).", "r²SCAN single point with electric field gradients (13 atoms, 405 k-points): 14 s on 4 vCPUs (AMD EPYC).", "r²SCAN single point (13 atoms, 405 k-points): 21 s on 4 vCPUs (AMD EPYC).", "Together these used 3.9 vCPU-minutes."]}}